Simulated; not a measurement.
{"formula": "Ca2ZrNbN4", "space_group": "P2/m", "property": "relaxed structure and formation energy", "method": {"name": "r²SCAN", "program": "dft", "known_error": "On compounds other than oxides and halides in our tests, it missed measured formation enthalpies by 0.06 eV per atom and volumes by 1.6% on average. Its competing phases and elements may have used any of our builds. Put on one zero, their energies agreed within 0.13 meV per atom in nine of ten, but about one magnetic run in fifty ended in another state."}, "notes": ["A learned potential took the relaxation's first steps, and DFT finished it. No distortion of lower symmetry was looked for, except any that an order of spins or orbitals brings, so the crystal may be unstable against one.", "The hull is built from a list of measured and predicted phases of these elements, in the same method. Most of those were relaxed by a learned potential and then loosely by DFT, which in a few left the potential's cell as it was.", "In our tests the cohesive energies of 22 transition metals missed by 0.4 eV per atom on average, and a compound carries its elements' errors in proportion.", "The states at the Fermi level are averaged over about 0.1 eV.", "A label such as Ca1 counts that element's sites, in the structure's order.", "Through its 6 N, Ca1 shares edges with 6 Ca, 4 Zr and 2 Nb, and corners with 6 Nb. Through its 6 N, Ca2 shares edges with 6 Ca, 2 Zr and 4 Nb, and corners with 6 Zr. Through its 6 N, Zr shares edges with 6 Ca, 2 Zr and 4 Nb, and corners with 6 Ca. Through its 6 N, Nb shares edges with 6 Ca, 4 Zr and 2 Nb, and corners with 6 Ca.", "The formation energy is relative to fcc Ca, ω-Zr (lower in r²SCAN than its usual form), bcc Nb and N₂ molecules.", "Our list of phases has no other structure of this formula, so none was compared."], "structure": {"cell": {"a": 5.613, "b": 3.238, "c": 5.865, "beta": 108.49}, "sites": [["Ca", "1a", 0, 0, 0], ["Ca", "1e", 0.5, 0.5, 0], ["Zr", "1f", 0, 0.5, 0.5], ["Nb", "1g", 0.5, 0, 0.5], ["N", "2m", 0.2469, 0, 0.7137], ["N", "2n", 0.2683, 0.5, 0.2858]], "relaxed_in": "r²SCAN", "before_relaxation": {"source": "a calculated one from the Alexandria database", "space_group": "P2/m", "cell": {"a": 5.651, "b": 3.259, "c": 5.902, "beta": 108.5}, "sites": [["Ca", "1a", 0, 0, 0], ["Ca", "1e", 0.5, 0.5, 0], ["Zr", "1f", 0, 0.5, 0.5], ["Nb", "1g", 0.5, 0, 0.5], ["N", "2m", 0.2466, 0, 0.7156], ["N", "2n", 0.268, 0.5, 0.2839]]}}, "values": {"formation_energy_eV_per_atom": -1.568, "energy_above_hull_meV_per_atom": 15, "cohesive_energy_eV_per_atom": 6.0, "band_gap_eV": 0.0, "states_at_fermi_level_per_eV_per_atom": 0.22, "unenhanced_sommerfeld_coefficient_mJ_per_K2_per_mol_of_atoms": 0.52, "density_g_per_cm3": 5.26, "volume_Å3_per_atom": 12.64, "magnetic_order": "none", "dimensions_of_bonding": 3, "is_polar": false, "nearest_neighbours_Å": {"Nb–N": 2.17, "Zr–N": 2.24, "Ca–N": 2.43}, "neighbours": {"Ca1": "6 N (4 at 2.47 and 2 at 2.49 Å) [CaN₆ octahedron, angles 82 to 98°]", "Ca2": "6 N (2 at 2.43 and 4 at 2.44 Å) [CaN₆ octahedron, angles 81 to 99°]", "Zr": "6 N (4 at 2.24 and 2 at 2.25 Å), 2 Zr at 3.24 Å and 4 Nb at 3.24 Å [ZrN₆ octahedron, angles 85 to 95°]", "Nb": "6 N (2 at 2.17 and 4 at 2.20 Å), 2 Nb at 3.24 Å and 4 Zr at 3.24 Å [NbN₆ octahedron, angles 85 to 95°]", "N1": "1 Nb at 2.17 Å, 2 Zr at 2.24 Å and 3 Ca (2 at 2.44 and 1 at 2.49 Å)", "N2": "2 Nb at 2.20 Å, 1 Zr at 2.25 Å and 3 Ca (1 at 2.43 and 2 at 2.47 Å)"}, "shortest_distances_of_other_pairs_Å": {"Ca–Ca": 3.24, "Ca–Zr": 3.35, "Ca–Nb": 3.35}, "lowest_mixture_of_other_formulas": [{"formula": "Ca2NbN3", "space_group": "Cmc2_1", "share_of_atoms": 0.375, "formation_energy_eV_per_atom": -1.413, "structure_is_from": "our own calculations"}, {"formula": "CaZrN2", "space_group": "R-3m", "share_of_atoms": 0.375, "formation_energy_eV_per_atom": -1.767, "structure_is_from": "the Materials Project"}, {"formula": "CaZrNb2N4", "space_group": "Pnnm", "share_of_atoms": 0.25, "formation_energy_eV_per_atom": -1.562, "structure_is_from": "our own calculations"}], "energy_above_that_mixture_meV_per_atom": 15}, "notes_on_the_results": {"notes": ["No lower state came from starting with parallel or opposed spins."]}, "run_times": {"relaxation_and_ground_state": ["The learned potential PET-MAD, first guess at the structure, which DFT may not use (8 atoms): 10 s on 4 vCPUs (AMD EPYC).", "r²SCAN single point, 7 runs (8 atoms): from 9 s (100 k-points, spin-polarised) to 22 s (320 k-points, spin-polarised, light settings) on 4 vCPUs (AMD EPYC), summing to 86 s.", "r²SCAN single point, 5 runs: from 10 s (8 atoms, 896 k-points) to 14 s (16 atoms, 160 k-points, spin-polarised, light settings) on 16 vCPUs (AMD EPYC), summing to 62 s.", "r²SCAN relaxation, 2 runs (8 atoms): 9 s (384 k-points, 5 steps) and 17 s (896 k-points, 4 steps) on 16 vCPUs (AMD EPYC).", "r²SCAN single point with band energies (8 atoms, 420 k-points, bands at 570 k-points): 11 s on 16 vCPUs (AMD EPYC).", "Together these used 33 vCPU-minutes."]}}